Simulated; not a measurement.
{"formula": "SrHfSi3O9", "space_group": "P-6c2", "property": "point defect", "of": {"defect": "Sr vacancy"}, "method": {"name": "DD-RSH-CAM supercell at one k-point, with the atoms held where r²SCAN left them after a search in PBEsol, and corrected for its size", "program": "VASP 6.6.1, with our DFT code for the band gap and the permittivities, and pydefect 0.10.1 for the correction"}, "notes": ["Charges from +2 to −2 were calculated, in a supercell of 84 atoms whose images lie 10.0 Å apart. There, at one mean-value k-point, away from Γ, VASP relaxed nine defect structures with PBEsol, and then, with r²SCAN, the best at each charge that the defect held. A relaxation stops, often at its first step in the second functional, once it is predicted to gain under 4 meV more in the first or 8 meV in the second, and that gain is counted. One that runs out of steps may have up to 50 meV left. The size correction (after Kumagai and Oba) uses a static permittivity of 8.3.", "At a charge of 0 or above, the vacancy's holes can bond the anions around it in many ways. So further starting structures brought those anions together, or moved one towards the empty site. The most promising new structures, if any, were also relaxed in r²SCAN, and count where it finds them clearly lower. A still lower one isn't ruled out.", "The remaining notes are on the crystal's structure and ground state.", "The gap in r²SCAN is typically 20 to 30% too narrow, by our tests."], "caution": "Some of these results are doubtful; see the notes after them.", "values": {"host_band_gap_eV": 8.94, "stable_charges": [0, -1, -2], "further_charges_may_be_stable": true, "transition_levels": [{"charges": "0/-1", "above_valence_band_eV": null, "below_conduction_band_eV": null}, {"charges": "-1/-2", "above_valence_band_eV": 2.8, "below_conduction_band_eV": 6.14}]}, "structure": {"cell": {"a": 6.622, "c": 10.036}, "sites": [["Sr", "2a", 0, 0, 0], ["Hf", "2c", "1/3", "2/3", 0], ["Si", "6k", 0.4333, 0.052, 0.25], ["O", "6k", 0.419, 0.2912, 0.25], ["O", "12l", 0.0877, 0.394, 0.1157]], "relaxed_in": "r²SCAN", "starting_structure": "a guess, made by putting other elements into another crystal's structure, and relaxing or resizing it with learned potentials"}, "ground_state": {"method": "r²SCAN", "program": "our DFT code", "energy_above_hull_meV_per_atom": 2, "magnetic_order": "none"}, "notes_on_the_results": {"notes": ["VASP then ran DD-RSH-CAM on two of the defect's structures and on the perfect cell, with the atoms held. Those are the states that were stable in r²SCAN or might become so, and the hybrid hasn't tested any other charge. The valence-band top is the perfect cell's highest level, moved by r²SCAN's step from its k-point to the true top, and the gap of 8.9 eV is DD-RSH-CAM's by our DFT code. These values leave out spin–orbit coupling, which hardly changes the ground state's gap. DD-RSH-CAM's share of exact exchange falls from 100% at short range to 36% at long range, which is the inverse of the crystal's electronic permittivity, and is half way between at 0.3 Å. Where a band edge is made of d levels whose shell isn't full, DD-RSH-CAM's gap can be far too wide: by 1 to 3 eV in the monoxides from MnO to NiO (Liu et al., 2020, J. Phys.: Condens. Matter 32, 015502). In our tests it is 0.7 eV too wide in TiO₂, whose shell is empty, and in LiCoO₂, whose cobalt has no moment, it is 6.5 eV where HSE06 gives 4.2.", "As the Fermi level rises through the gap, the defect's charge goes from 0 to −1, then −2. (0/−1) isn't settled: at a charge of 0, a further hole may well be held like the one before it, but this method can't show by how much. (−1/−2) lies 2.80 eV above the valence-band top and 6.14 eV below the conduction-band bottom. It isn't known whether the defect can turn positive.", "Counting from the valence-band top, the study from r²SCAN's energies, in HSE06's gap of 6.5 eV, has (0/−1) not settled; (−1/−2) at 1.83 eV. That puts (−1/−2) 4.71 eV below HSE06's conduction-band bottom. That study's energy at a charge of −1 isn't plain r²SCAN's, whose self-interaction tends to spread a carrier. The trapped hole's energy is taken from its orbital, as calculated in the same structure without that carrier.", "At a charge of −2, its 6 nearest O (at first 2.64 Å away) move about 0.25 Å outwards. At a charge of −1, with one unpaired electron and 85% of the atoms' spin on one O, its 6 nearest O (at first 2.64 Å away) move about 0.25 Å outwards.", "At a charge of −1, DD-RSH-CAM leaves a force of 1.4 eV/Å, net of any in the perfect cell, on an atom, so that state might gain up to some tenths of an eV by relaxing. With self-interaction taken out, the study in r²SCAN traps a hole 1.83 eV from the valence-band top, at a charge of −1. Methods can differ by half an eV or more on such a carrier, even on one structure."], "on_the_method": {"known_error": "This sort of defect wasn't checked systematically, but donors' levels deeper than 0.1 eV were 0.4 eV from measured ones on average, and anion vacancies' 0.2 eV."}}, "run_times": {"this_property": ["Our DFT code, r²SCAN DFPT permittivity and Born charges with their ground state (28 atoms, 48 k-points, further k-points of its own for the field's response): 28 s on 16 vCPUs (Intel Xeon).", "Our DFT code, RPA@r²SCAN dielectric matrix at one q-point with its ground state (28 atoms, 4 k-points, 1,590 empty bands, 150 eV screening cutoff): 61 s on 16 vCPUs (Intel Xeon).", "Our DFT code, DD-RSH-CAM single point (28 atoms, 18 k-points): 58 s on 16 vCPUs (Intel Xeon).", "Our DFT code, DD-RSH-CAM's screened stand-in single point with band energies (28 atoms, 18 k-points, bands at 1 k-point): 87 s on 16 vCPUs (AMD EPYC).", "Our DFT code, r²SCAN single point (28 atoms, 48 k-points): 16 s on 4 vCPUs (Intel Xeon).", "Our DFT code, HSE06 single point with band energies (28 atoms, 18 k-points, bands at 1 k-point): 89 s on 16 vCPUs (Intel Xeon).", "Our DFT code, r²SCAN single point with band energies (28 atoms, 75 k-points, bands at 4 k-points): 23 s on 4 vCPUs (Intel Xeon).", "Our DFT code, r²SCAN DFPT Γ-point phonons, permittivity and Born charges with their ground state (28 atoms, 48 k-points, further k-points of its own for the field's response): 80 s on 16 vCPUs (AMD EPYC).", "pydefect, finite-size charge corrections, 12 runs: 2 to 4 s each on 4 vCPUs, summing to 34 s.", "Its runs, timed or not, include those on the perfect crystal, and the semilocal search for the defect's structures."]}}